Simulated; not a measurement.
{"formula": "LiBeP", "space_group": "P4/nmm", "property": "point defect", "of": {"defect": "V on Li's site"}, "method": {"name": "r²SCAN supercell at one k-point, searched from several starting structures in PBEsol, corrected for its size, and set against HSE06's band edges", "program": "VASP 6.6.1, with our DFT code for the band edges and the permittivity, and pydefect 0.10.1 for the correction", "known_error": "Twenty-nine levels of Ti to Cu, nearly all in tetrahedral semiconductors, were 0.2 eV from measured ones on average, but both in gaps of over 3.5 eV were 0.8 too high; formation energies were 0.5 eV off for Schottky and Frenkel pairs, nearly all in halides, and a like calculation of neutral oxygen vacancies was 0.8 eV off."}, "notes": ["Charges from +4 to −2 were calculated, in a supercell of 60 atoms whose images lie 10.1 Å apart. There, at one mean-value k-point, away from Γ, VASP relaxed 39 defect structures with PBEsol, and then, with r²SCAN, the best at each charge that the defect held. A relaxation stops, often at its first step in the second functional, once it is predicted to gain under 4 meV more in the first or 8 meV in the second, and that gain is counted. One that runs out of steps may have up to 50 meV left. The size correction (after Kumagai and Oba) uses a static permittivity of 10.9 to 16.4 by axis.", "Aligned by the mean electrostatic potential, HSE06's valence-band top lies 0.30 eV below r²SCAN's, and its conduction-band bottom 0.07 eV below r²SCAN's, whose gap is 1.53 eV with the supercell's settings. Unless it is said below, a deep level stays put while those edges move, so its depth changes by that edge's shift.", "Where V has a partly filled d or f shell, its levels are less sure, since r²SCAN misplaces such a shell.", "The remaining notes are on the crystal's structure and ground state.", "The gap in r²SCAN is typically 20 to 30% too narrow, by our tests."], "caution": "Some of these results are doubtful; see the notes after them.", "values": {"host_band_gap_eV": 1.77, "stable_charges": [1, 0], "transition_levels": [{"charges": "+1/0", "above_valence_band_eV": 1.14, "below_conduction_band_eV": 0.63}], "formation_energy_with_fermi_level_at_valence_band_top_eV": {"+2": 0.82, "+1": 0.44, "0": 1.58, "-1": 3.7}, "formation_energy_with_fermi_level_in_mid_gap_eV": 1.33, "growth_for_these_energies": {"favours_the_defect": "most", "chemical_potentials_from_elements_at_0_K_eV": {"V": -1.06, "Li": -1.19}, "in_equilibrium_with": ["solid Be₃P₂ (structure by analogy)", "solid VBe₁₂ from the Materials Project", "solid VP from the Materials Project"]}, "unpaired_electrons": {"+1": 3, "0": 4}, "capture_of_a_carrier": {"charge_before": 0, "captures": "hole", "zero_phonon_line_eV": 1.14, "relaxation_energy_eV": 0.33, "mean_phonon_energy_meV": 47, "huang_rhys_factor": 6.9, "classical_barrier_to_nonradiative_capture_eV": 0.5, "emission_peak_if_radiative_eV": 0.81, "emission_width_at_300_K_eV": 0.34}}, "structure": {"origin_choice": 2, "cell": {"a": 3.608, "c": 6.003}, "sites": [["Li", "2c", 0.25, 0.25, 0.3535], ["Be", "2a", 0.75, 0.25, 0], ["P", "2c", 0.25, 0.25, 0.783]], "relaxed_in": "r²SCAN", "starting_structure": "a measured one from the Crystallography Open Database"}, "ground_state": {"method": "r²SCAN", "program": "our DFT code", "energy_above_hull_meV_per_atom": 0, "magnetic_order": "none"}, "notes_on_the_results": {"notes": ["No negative state was found to be stable in the gap (though the crossing (0/−1) lies only 0.35 eV inside the conduction band).", "At a charge of +1, with three unpaired electrons and 94% of the atoms' spin on one V, it has 4 Be at 2.58 Å, 6 P at 2.61 to 2.94 Å and 4 Li at 3.30 Å, where Li had 5 P at 2.58 to 2.68 Å, 4 Be at 2.79 Å and 4 Li at 3.10 Å, and lies 0.4 Å off the site. At a charge of 0, with four unpaired electrons and 91% of the atoms' spin on one V, it has 5 P at 2.65 Å, 4 Be at 2.70 Å and 4 Li at 3.13 Å, where Li had 5 P at 2.58 to 2.68 Å, 4 Be at 2.79 Å and 4 Li at 3.10 Å.", "At a charge of 0 the defect can capture a hole from the valence-band top, which frees 1.14 eV. The atoms then move, by 2.3 amu^½ Å in mass-weighted distance, and give 0.33 eV to phonons, so the emission peaks at 0.81 eV. Of that relaxation, 0.14 eV is the correction for the cell's size, mostly for the ions' polarisation beyond it. The motion and its forces are only those within the cell. By the forces that set off that motion, the phonons' mean energy is 47 meV, and so the Huang–Rhys factor is 6.9. That makes the band 0.29 eV wide at half its height in the cold, and 0.34 eV at 300 K. The two states' parabolas cross 0.50 eV up, which is the classical barrier to capture without light. Any error in HSE06's gap passes into these energies. Stiff modes rule the phonons' mean energy, so the Huang–Rhys factor is a lower bound. This isn't the light of a transition within V's own d or f shells, which wasn't calculated. In our tests in GaN, this method's emission peaks were 0.15 to 0.9 eV too low.", "With the Fermi level at the valence-band top, the formation energy is 2.49 eV at a charge of +4, 1.48 eV at +3 and 6.13 eV at −2. By these runs those charges are never stable, and in a larger cell the defect may not keep them.", "At a charge of +2 and −1, where it isn't stable, the last carriers may be the band's own, which only so small a cell holds near the defect. Only the nearest neighbours are listed, so longer bonds may be left out."]}, "run_times": {"this_property": ["Our DFT code, r²SCAN single point (6 atoms, 128 k-points): 7 s on 4 vCPUs (Intel Xeon Platinum 8259CL).", "Our DFT code, HSE06 single point with band energies (6 atoms, 128 k-points, bands at 3 k-points): 17 s on 16 vCPUs (AMD EPYC).", "Our DFT code, r²SCAN single point with band energies (6 atoms, 216 k-points, bands at 4 k-points): 5 s on 4 vCPUs (AMD EPYC).", "Our DFT code, r²SCAN DFPT Γ-point phonons, permittivity and Born charges with their ground state (6 atoms, 192 k-points, 600-point k-mesh for the density and further k-points of its own for the field's response): 35 s on 4 vCPUs (AMD EPYC).", "pydefect, finite-size charge corrections, 44 runs: 2 to 3 s each on 4 vCPUs, summing to 89 s.", "Its runs, timed or not, include those on the perfect crystal, and any on an element, but not those behind its hull of competing phases."]}}